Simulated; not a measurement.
{"formula": "BaSrSi", "space_group": "Pnma", "property": "electric field gradients and quadrupole couplings", "method": {"name": "r²SCAN", "program": "dft", "known_error": "In our tests on 74 crystals, 83 quadrupole couplings of various elements lay typically 10% from the measured ones, and within 25% four times in five, though small ones can be far off."}, "notes": ["The gradients are for atoms at rest. Vzz is the tensor's principal value of largest size. A coupling is the size of eQVzz/h, for the isotope's tabulated quadrupole moment Q (Stone, IAEA, INDC(NDS)-0833, 2021)."], "caution": "Some of these results are doubtful; see the notes after them.", "structure": {"cell": {"a": 8.121, "b": 5.326, "c": 10.083}, "sites": [["Ba", "4c", 0.1496, 0.25, 0.0822], ["Sr", "4c", 0.0128, 0.25, 0.6653], ["Si", "4c", 0.2355, 0.25, 0.4001]], "relaxed_in": "r²SCAN", "starting_structure": "a calculated one from the Alexandria database"}, "values": {"sites": {"Ba": {"Vzz_1e21_V_per_m2": 5.34, "asymmetry": 0.97, "isotope": "137Ba", "quadrupole_coupling_size_MHz": 30.5, "highest_NQR_line_MHz": 17.5}, "Sr": {"Vzz_1e21_V_per_m2": 3.21, "asymmetry": 0.05, "isotope": "87Sr", "quadrupole_coupling_size_MHz": 23.7, "highest_NQR_line_MHz": 3.94}, "Si": {"Vzz_1e21_V_per_m2": -0.6, "asymmetry": 0.93}}}, "ground_state": {"method": "r²SCAN", "program": "dft", "energy_above_hull_meV_per_atom": 62, "magnetic_order": "none"}, "notes_on_the_results": {"notes": ["Where the asymmetry is near 1, Vzz's sign and axis say little.", "The remaining notes are on the crystal's structure and ground state.", "The crystal lies 62 meV per atom above another structure of this formula, one built by analogy with a form of BaCaSi, in space group Pnma too but with its atoms arranged differently.", "At its size, the gap in r²SCAN is typically 20 to 40% too narrow, by our tests, and can be under half the real one."]}, "run_times": {"this_property": ["r²SCAN single point with electric field gradients (12 atoms, 90 k-points): 20 s on 4 vCPUs (AMD EPYC)."]}}